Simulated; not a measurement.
{"formula": "CuAu5In2", "space_group": "Pbam", "property": "Bader charges", "method": {"name": "r²SCAN, with Bader's analysis of the density", "program": "our DFT code", "known_error": "In our tests on over 100 crystals, our DFT code's and VASP's mean charges of an element differed by 0.01 e in the median, and by about 0.3 e at most, in perchlorates, where our DFT code's match a calculation with all the electrons."}, "notes": ["A Bader charge is not an oxidation state: in a salt it's usually smaller, and in an alloy it also counts how the atoms share the space.", "Our own script averages the atoms' charges, and gives any maximum of the density on a bond between two like atoms of a non-metal or metalloid to those atoms.", "Electrons between the atoms, as in an electride, count as an atom's unless the density has a maximum there.", "The values leave out spin–orbit coupling."], "structure": {"cell": {"a": 5.694, "b": 11.601, "c": 4.326}, "sites": [["Cu", "2a", 0, 0, 0], ["Au", "2c", 0, 0.5, 0], ["Au", "4g", 0.0122, 0.2363, 0], ["Au", "4h", 0.1997, 0.9033, 0.5], ["In", "4h", 0.2055, 0.6416, 0.5]], "relaxed_in": "r²SCAN", "starting_structure": "a calculated one from the Alexandria database"}, "values": {"mean_charges_e": {"Cu": 0.35, "Au": -0.42, "In": 0.89}, "mean_basin_volumes_Å3": {"Cu": 11.8, "Au": 20.0, "In": 15.5}}, "ground_state": {"method": "r²SCAN", "program": "our DFT code", "energy_above_hull_meV_per_atom": 46, "magnetic_order": "none"}, "run_times": {"this_property": ["Our DFT code, r²SCAN single point with Bader charges (16 atoms, 288 k-points): 27 s on 16 vCPUs (Intel Xeon)."]}}